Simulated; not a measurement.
{"formula": "BaCaCrF7", "space_group": "P2/c", "property": "Bader charges", "method": {"name": "r²SCAN+U (U = 1 eV on Cr), with Bader's analysis of the density", "program": "our DFT code", "known_error": "In our tests on over 100 crystals, our DFT code's and VASP's mean charges of an element differed by 0.01 e in the median, and by about 0.3 e at most, in perchlorates, where our DFT code's match a calculation with all the electrons."}, "notes": ["Sites are numbered by element in the order of the structure's list, and are given only where an element's atoms differ by 0.05 e or more.", "A Bader charge is not an oxidation state: in a salt it's usually smaller, and in an alloy it also counts how the atoms share the space.", "Our own script averages the atoms' charges, and gives any maximum of the density on a bond between two like atoms of a non-metal or metalloid to those atoms.", "The remaining notes are on the crystal's structure and ground state.", "In our tests on five chlorides and bromides, the gap in r²SCAN with a U was up to 1.5 eV too narrow. We have tested no fluoride, whose gap may be several eV too narrow.", "r²SCAN+U can choose the wrong magnetic order, or give one to a crystal that really has none."], "caution": "The crystal's structure or ground state is in some doubt; see the notes after the results.", "structure": {"cell": {"a": 5.409, "b": 5.429, "c": 19.609, "beta": 103.84}, "sites": [["Ba", "4g", 0.1825, 0.2413, 0.4316], ["Ca", "2e", 0, 0.6746, 0.25], ["Ca", "2f", 0.5, 0.2062, 0.25], ["Cr", "4g", 0.3159, 0.2238, 0.6195], ["F", "4g", 0.0055, 0.2845, 0.9436], ["F", "4g", 0.1487, 0.0235, 0.6774], ["F", "4g", 0.2352, 0.3699, 0.3093], ["F", "4g", 0.2502, 0.4973, 0.675], ["F", "4g", 0.3417, 0.0563, 0.0632], ["F", "4g", 0.3733, 0.1307, 0.8155], ["F", "4g", 0.4683, 0.4091, 0.5605]], "relaxed_in": "r²SCAN+U (U = 1 eV on Cr)", "starting_structure": "a calculated one from the Materials Project"}, "values": {"mean_charges_e": {"Ba": 1.76, "Ca": 1.7, "Cr": 2.04, "F": -0.79}, "charges_of_unlike_sites_e": {"F1": -0.78, "F2": -0.79, "F3": -0.83, "F4": -0.79, "F5": -0.77, "F6": -0.79, "F7": -0.76}, "mean_basin_volumes_Å3": {"Ba": 23.6, "Ca": 11.3, "Cr": 7.4, "F": 13.9}}, "ground_state": {"method": "r²SCAN+U", "program": "our DFT code", "energy_above_hull_meV_per_atom": 2, "magnetic_order": "ferromagnetic", "kind_of_order_is_decided_in_this_method": false}, "notes_on_the_results": {"notes": ["The remaining notes are on the crystal's structure and ground state.", "The magnetic order is undecided, since the lowest states are too close to rank with confidence.", "The gap depends on the order: in r²SCAN+U and on the same k-points, another state, with opposed spins and no net moment, has a gap that is 0.07 eV wider."]}, "run_times": {"this_property": ["Our DFT code, r²SCAN+U single point with Bader charges (40 atoms, 72 k-points, spin-polarised): 66 s on 16 vCPUs (AMD EPYC)."]}}